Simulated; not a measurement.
{"formula": "BaTiO3", "space_group": "P4mm", "property": "point defect", "of": {"defect": "Cu on Ba's site"}, "method": {"name": "DD-RSH-CAM supercell at one k-point, with the atoms relaxed from where r²SCAN left them after a search in PBEsol, and corrected for its size, with r²SCAN's changes of energy in a larger supercell of 130 atoms", "program": "VASP 6.6.1, with our DFT code for the band gap and the permittivities, our DFT code for the search for higher spins, and pydefect 0.10.1 for the correction", "known_error": "Only four levels of V to Ni in semiconductors were checked, which were 0.5 eV from measured ones on average and up to 1.2; those tests had no larger supercell and no relaxation in the hybrid. This method failed a later check on 3d metals on a host atom's site, though it would have passed without the cases in Ge. It missed 4 of 13 measured levels, and we allowed at most a fifth. With each missed one put at a band edge, it was off by 27% of the gap on average, and a guess of mid-gap by 28%. That leaves out 32 more, which it hadn't settled or hadn't been run for. Of the 8 in hosts other than Ge it missed 1, and was off by 19%, against that guess's 23%."}, "notes": ["Charges from +1 to −3 were calculated, in a supercell of 60 atoms whose images lie 9.8 Å apart. There, at one mean-value k-point, away from Γ, VASP relaxed 29 defect structures with PBEsol, and then, with r²SCAN, the best at each charge that the defect held. A relaxation stops, often at its first step in the second functional, once it is predicted to gain under 4 meV more in the first or 8 meV in the second, and that gain is counted. One that runs out of steps may have up to 50 meV left. The size correction (after Kumagai and Oba) uses a static permittivity taken as 21 to over 200 by axis. In our DFT code's perturbation theory with r²SCAN a polar vibration is imaginary, at 129i cm⁻¹, so the crystal has no static permittivity of its own, and that vibration is taken as real and very soft.", "Where Cu has a partly filled d or f shell, its levels are less sure, since its starting structures and spins come from semilocal functionals, and a hybrid too can misplace such a shell.", "The remaining notes are on the crystal's structure and ground state.", "The gap in r²SCAN is typically 20 to 30% too narrow, by our tests."], "caution": "Some of these results are doubtful; see the notes after them.", "structure": {"cell": {"a": 3.972, "c": 4.113}, "sites": [["Ba", "1a", 0, 0, 0], ["Ti", "1b", 0.5, 0.5, 0.4819], ["O", "1b", 0.5, 0.5, 0.0391], ["O", "2c", 0.5, 0, 0.5222]], "relaxed_in": "r²SCAN", "starting_structure": "a measured one from the Crystallography Open Database"}, "values": {"host_band_gap_eV": 4.34, "stable_charges": [1, 0, -1], "transition_levels": [{"charges": "+1/0", "above_valence_band_eV": 0.69, "below_conduction_band_eV": 3.65}, {"charges": "0/-1", "above_valence_band_eV": 3.91, "below_conduction_band_eV": 0.43}]}, "ground_state": {"method": "r²SCAN", "program": "our DFT code", "energy_above_hull_meV_per_atom": 0, "magnetic_order": "none"}, "notes_on_the_results": {"notes": ["By its imaginary polar vibration the perfect crystal would distort at 0 K, and these numbers are for the undistorted form.", "VASP then relaxed the perfect cell and three of the defect's structures in DD-RSH-CAM, on the same lattice. The perfect cell's atoms moved by up to 0.03 Å, which gained 0.13 eV, and the defect's structures were given the same moves beforehand. The valence-band top is the perfect cell's highest level, moved by r²SCAN's step from its k-point to the true top. The gap of 4.34 eV is DD-RSH-CAM's by our DFT code on r²SCAN's structure, plus the 0.06 eV by which relaxing widened it at the cell's k-point. DD-RSH-CAM's share of exact exchange falls from 100% at short range to 18% at long range, which is the inverse of the crystal's electronic permittivity, and is half way between at 0.3 Å. Where a band edge is made of d levels whose shell isn't full, DD-RSH-CAM's gap can be far too wide: by 1 to 3 eV in the monoxides from MnO to NiO (Liu et al., 2020, J. Phys.: Condens. Matter 32, 015502). In our tests it is 0.7 eV too wide in TiO₂, whose shell is empty, and in LiCoO₂, whose cobalt has no moment, it is 6.5 eV where HSE06 gives 4.2.", "With r²SCAN, VASP also relaxed the states that are stable or nearly so in a larger supercell, of 130 atoms whose images lie 12.6 Å apart, and corrected them likewise. That changed their energies by −0.08 eV at +1, −0.03 eV at 0 and −0.02 eV at −1. DD-RSH-CAM wasn't run in that cell, and its energies at those charges are given the same changes.", "As the Fermi level rises through the gap, the defect's charge goes from +1 to 0, then −1. (+1/0) lies 0.69 eV above the valence-band top and 3.65 eV below the conduction-band bottom. (0/−1) lies 3.91 eV above the valence-band top and 0.43 eV below the conduction-band bottom.", "Counting from the valence-band top, the study from r²SCAN's energies, in HSE06's gap of 3.3 eV, has (+1/0) at 1.38 eV; (0/−1) at 2.60 eV. That puts (+1/0) 1.93 eV and (0/−1) 0.71 eV below HSE06's conduction-band bottom.", "At a charge of −1, it has 6 O at 2.22 to 3.01 Å, where Ba had 12 O at 2.78 to 2.94 Å (of which 6 O are now 3.03 to 3.68 Å away), and lies 0.9 Å off the site. At a charge of 0, with one unpaired electron and 78% of the atoms' spin on one Cu, it has 4 O at 1.96 Å, where Ba had 12 O at 2.78 to 2.94 Å (of which 8 O are now 3.23 to 4.06 Å away), and lies 1.4 Å off the site. At a charge of +1, it has 4 O at 1.82 Å, where Ba had 12 O at 2.78 to 2.94 Å (of which 8 O are now 3.32 to 4.20 Å away), and lies 1.5 Å off the site.", "Where a closed shell's last filled and first empty orbitals lay close in energy and were at least partly localised, our DFT code relaxed it in r²SCAN both without spin and as a triplet, in the first supercell. For the charge of −1, where they lay 0.74 eV apart, the triplet puts an electron into the conduction band, and so isn't counted as a state of the defect; its total energy is 0.57 eV higher than the closed shell's. Our DFT code then ran DD-RSH-CAM on both spins, each held at its own structure in r²SCAN. In DD-RSH-CAM the triplet at −1 is 0.24 eV higher than the closed shell. At the closed shell's structure instead, the triplet lies 1.03 eV higher than the closed shell. The spins' order may differ in the larger supercell, where they weren't compared. No state with opposed spins and no net moment was sought.", "The defect's own relaxation in DD-RSH-CAM gained 0.07 eV at +1, 0.02 eV at 0 and 0.08 eV at −1.", "No figures are given for its capture of an electron at a charge of +1, since the runs don't settle how much energy the atoms then give to phonons.", "Each charge's spin was chosen at a k-point that splits degenerate levels, and in PBEsol unless another came close there or a triplet was run as above, so a higher one may be the true one. Only the nearest neighbours are listed, so longer bonds may be left out.", "Another form of this crystal is 2 meV per atom lower, so this one may be unstable to a distortion that this supercell can't hold.", "The functionals r²SCAN, HSE06 and DD-RSH-CAM agree that this defect can turn positive (a donor level) or negative (an acceptor level), and that it is stable at a charge of +1, 0 and −1. A level counts here however deep it is, and needn't dope the crystal. Of the levels that can be compared, (+1/0) differs most: r²SCAN, HSE06 and DD-RSH-CAM put it 42%, 30% and 16% of the way up their gaps, and differ by 26% of the gap. These results aren't independent: each hybrid starts from r²SCAN's structures and spins and tries no other charge, and r²SCAN takes HSE06's band edges."]}, "run_times": {"this_property": ["Our DFT code, r²SCAN DFPT permittivity and Born charges with their ground state (5 atoms, 250 k-points, further k-points of its own for the field's response): 17 s on 4 vCPUs (Intel Xeon).", "Our DFT code, RPA@r²SCAN dielectric matrix at one q-point with its ground state (5 atoms, 8 k-points, 582 empty bands, 150 eV screening cutoff): 5 s on 4 vCPUs (AMD EPYC).", "Our DFT code, DD-RSH-CAM single point (5 atoms, 128 k-points): 12 s on 16 vCPUs (AMD EPYC).", "Our DFT code, r²SCAN single point (5 atoms, 128 k-points): 5 s on 4 vCPUs (AMD EPYC).", "Our DFT code, HSE06 single point (5 atoms, 128 k-points): 11 s on 16 vCPUs (AMD EPYC).", "Our DFT code, r²SCAN single point with band energies (5 atoms, 250 k-points, bands at 4 k-points): 5 s on 4 vCPUs (AMD EPYC).", "Our DFT code, r²SCAN DFPT Γ-point phonons, permittivity and Born charges with their ground state (5 atoms, 250 k-points, further k-points of its own for the field's response): 31 s on 4 vCPUs (Intel Xeon).", "pydefect, finite-size charge corrections, 36 runs: 2 to 6 s each on 4 vCPUs (AMD EPYC), summing to 1.8 min.", "Our DFT code, r²SCAN relaxation of a supercell's atoms, to compare its spins, 2 runs (60 atoms, 1 k-point): 96 s (4 steps) and 4.2 min (spin-polarised, 6 steps) on 4 vCPUs (Intel Xeon).", "Our DFT code, DD-RSH-CAM single point of a supercell, to compare its spins, 3 runs (60 atoms, 1 k-point): from 2.2 min to 24 min (spin-polarised) on 4 vCPUs (Intel Xeon), summing to 36 min.", "Its runs, timed or not, include those on the perfect crystal, and the semilocal search for the defect's structures."]}}